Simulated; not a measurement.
{"film": "RhAl", "face": "RhAl(110)", "precursor": "RhH(PF3)4", "co_reactants": ["Al(CH3)3"], "about": "A calculated cycle of thermal atomic layer deposition (ALD), in growth on one face of the film itself, so it says nothing of nucleation on another material. Its values are calculated, and use a measurement only where they say so. The precursor and the process may never have been tried, and volatility wasn't calculated. * marks an adsorbed species, (g) a gas and (s) a solid. Formulas show which atoms are joined, and no multiple bonds.", "caveat": "In rev-vdW-DF2's tests of this slab with Cl, CO and an adatom, a finer k-mesh than the energies' moved an energy of adsorption by up to 0.04 eV (2.3%), a wider cell (where the site was the same) by 0.009 eV (0.5%), and more held layers by 0.06 eV (3.7%), where the percentages are of those energies' mean size.", "series": ["Thermal ALD on RhAl(110) with Al(CH3)3, in which the metal's precursor changes", "Thermal ALD on RhAl(110) from RhH(PF3)4, in which the co-reactant changes", "Thermal ALD from RhH(PF3)4 and Al(CH3)3, in which the film or its face changes"], "conditions": "RhH(PF3)4 at 10 Pa for 2 s, then Al(CH3)3 at 100 Pa for 10 s, each followed by 5 s in vacuum. Single Al(CH3)3 units are in equilibrium with larger molecules, which are taken to land as such units with no barrier.", "method": {"slab": "The slab was cut from the crystal at rev-vdW-DF2's lattice (a = 2.990 Å), and is 6.4 Å thick, with its lowest 50% of atoms held and Al and Rh outermost. In rev-vdW-DF2 it had the lowest surface energy of 8 endings of 5 low-index faces that aren't polar, each in its smallest cell, at chemical potentials midway between those of the film's equilibria with its two neighbouring solids.", "dft": "Plane-wave PAW DFT in our DFT code. Each adsorbed fragment and each step was calculated alone on a slab about 11 to 14 Å wide. Learned potentials proposed poses and paths, and rev-vdW-DF2 gave the structures and the adsorbates' harmonic vibrations. r²SCAN+rVV10, optB88-vdW and RPBE are single points on those. optB88-vdW is close kin to rev-vdW-DF2, so their agreement shows little. RPBE has no dispersion, and can leave a molecule unbound on those structures, which acts as a false barrier to its landing, so its kinetics means little for bulky precursors.", "network": "The steps were listed by rule: the loss of each ligand, the scissions of small fragments, chosen transfers of H and of ligands, and the ways to volatile products. A step outside that list may be faster. A metal complex or silane that any of our cycles doses is taken only in the pose in which it lands, even where a step makes it on the face. Some have a form that is lower by 0.2 to about 2 eV, so such a step can be far too slow. No step here joins C* to C2*, which can matter. The co-reactant by itself runs on all this cycle's steps, which depend on the precursor's ligands, so its own deposit, and whether growth counts as self-limited, can differ greatly between cycles on one face.", "rates": "Harmonic transition-state theory, on the adsorbates' own modes less a saddle's lowest, with those under 50 cm⁻¹ raised to that, and ideal gases with their full entropy. There's no tunnelling, and equivalent paths count once. Diffusion and a molecule's landing in its adsorbed state are assumed to have no barrier. An atom joins or leaves a solid, with no barrier, as a bare adatom. On a flat face a lone one usually lies well above the solid, so the last ligand may leave more easily at a real step or island. A metal atom can also do so with one of the face's O, as at a kink, and in a further run with one halogen. Either can give etching, which may or may not be real. Where DFT's layers of a compound film's own elements, or of Al or Zn, gather into islands, atoms also pass straight between those and the solids, which can speed etching as well as growth, though a step's values are a lone adatom's. Other atoms first have to leave theirs.", "simulation": "Our own mean-field rate equations, with 15 sites a nm² and nothing fitted to measurements, ran from the clean face for up to 100 cycles. Residues can go on building up for thousands, so even a growth that isn't marked as still changing may later fall, or stop. By-products never return, one with a metal, Si or B but no C or H leaves no faster than its vapour pressure in that functional allows (where it isn't also a reactant, and the calculated solids and 100 Pa of O2 can make it up; RPBE's is often many powers of ten above the others', and can give false etching), and the face keeps its structure. In a cycle, residues stay on top and block the face, and a solid that their chemical potentials favour is only noted. The precursor was also run by itself, on the steps that all its cycles on this face share, and once more with its metal's carbides, nitrides, oxides and phosphides free to grow and one atomic layer of the film within reach. Any carbon of its own can also become graphite, with no barrier, in a third such run, and in no other. In those three its own O, and its N except on a nitride, are crowded as its other fragments are. No other solid has a surface of its own, so the model can miss the growth of an oxide that ends a real window. The cycles ended sooner only where they repeated exactly, or were very slow to integrate. Any others are marked as still changing if their deposit varied by over 5% plus 0.005 atoms a nm² in the last 30, unless they swing. A swing's mean can depend on the time steps. The metal and each calculated compound of the film's two elements can grow, with no barrier to nucleation or to mixing, though a bare metal atom reaches a compound only through its pure solid, and one atomic layer of the earlier film can react in each cycle, or in the whole of a reactant's run by itself. Many windows rest on that depth. Bare foreign adatoms that are under 1e-20 a site name no solid, unless the face also holds islands of them, or bare carbon chains.", "crowding": "A fragment's binding weakens as in DFT's layers of it, or of one with the same two or more atoms other than H, and steeply beyond the densest, which a small cell can make too sharp for a large ligand. Any other, and NH3, is raised by the layer's spreading pressure times its van der Waals footprint, and if it's volatile by at most its binding. Any attraction in DFT's layers is left out, unless single atoms gather into islands. A gas with a calculated vapour pressure counts as volatile above 1e-4 Pa, a sharp switch that can itself start or stop the growth. Only this cycle's own layers lend their curves, so another cycle on this face may crowd the same fragment differently. A molecule that may lie on top of the layer takes almost no room, so one that evaporates slowly can pile up past a layer. A metal complex's saddle is raised as its reactants are, and any other by the mean of its two sides. There are no hydrogen bonds between unlike species, so NH3 and H2O are hindered too much. In 5678 of our rev-vdW-DF2 calculations of a fragment or a saddle in a layer of another, made after this rule was chosen, the mean rise was 0.52 eV, and 0.80 eV by this rule, whose mean error was 0.50 eV (77% of the rises' mean size). 40% of those layers were of O, CO, Cl or F, and 75% on pure metals. A full layer can jam, since a step's products need their whole size in it, which can give a false lack of growth. Growth can be very sensitive to those sizes: making one residue 7% smaller cut one cycle's a hundredfold, and giving fragments that differ only in H their own sizes, in place of one, moved some onsets by over 200 K, in several functionals alike. The model also assumes that H crowds only H, that bare metal atoms crowd only each other, that a co-reactant's own O, N, halogen, Si, B, Al or Zn species crowd only each other (but for O beside a halide or oxide precursor), and that all the rest crowd each other. In DFT's layers those groups do crowd each other. The assumption stands in for a real layer's defects and for reactions on top of it, so the groups' amounts can add up to more than a real face holds. One further run has a single group."}, "checks_against_measurements": ["This model missed our pass mark against published processes (70% of each outcome right, and temperatures within 50 K, better than guessing their median and 75% in order). So did an earlier version, whose cases guided its changes. It ran at its own doses, on flat faces, and is fitted to no case, but wasn't built blind to any. Growth counted, self-limited or not, at any temperature that the paper tried, unless one foreign solid stayed favoured. The figures are rev-vdW-DF2's. Its new cases are too few for a pass. Of 6 processes that grew the metal, it grew it in 3, but all of those are just old cases with one more dose. In 6 that grew an oxide or a nitride, it grew no metal, but nothing else either. For 7 precursors, its temperatures of decomposition were a mean 219 K from the published ones (42% of the absolute temperature; +162 K with its sign), or 120 K (23%; +40 K) if their carbon can become graphite, against 85 K for guessing their median. Many of the published ones are only upper bounds, and one is disputed. On the old cases, which are no test of the changes, it grew the metal in 19 of the 24 that did (RPBE in 4, and rev-vdW-DF2 in 2 if every adsorbate crowds every other), and wrongly in 3 of the 11 that didn't. It was off by 78 K (16%; +58 K) in 18 lowest reported temperatures of growth, against 47 K for guessing, and by 267 K (50%; +255 K) in 8 of decomposition, or 126 K (24%; +37 K) with graphite, against 86 K. Temperatures outside 50 to 650 °C count as those ends, and without graphite 9 of the 15 precursors didn't decompose below 650 °C. Most of the processes that grew the metal burn the ligands of Ru, Rh or Ir, and none confirms the model's growth from a chloride, or of a silicide or an aluminide.", "Against the tabulated enthalpies of 26 whole reactions of 12 precursors (halides, carbonyls and RuO₄), for each molecule of precursor, the mean absolute error was 1.57 eV (47% of the mean size) in rev-vdW-DF2, 1.59 (47%) in r²SCAN+rVV10, 1.94 (57%) in optB88-vdW and 1.76 (52%) in RPBE. Every one was too far uphill in every method, so the methods' spread doesn't show this error. VASP repeated three of them in all but RPBE, and was a further 0.05 to 0.36 eV uphill (2% to 13% of the error). In rev-vdW-DF2, 93 differences between them of over 0.3 eV (5.1 on average) were 15% off, and 95% had the right sign. So rev-vdW-DF2 missed our pass mark (0.5 eV and 15%). For 3 that burn two precursors' ligands, the mean absolute error was 5.53 eV (8.9% of the mean size) in rev-vdW-DF2, 4.46 (7.1%) in r²SCAN+rVV10, 5.67 (9.1%) in optB88-vdW and 4.88 (7.8%) in RPBE. So rev-vdW-DF2 missed our pass mark (the same).", "Against 15 barriers of small molecules on Ru, Rh, Ir and NiAl, derived from measurements (three are those of functionals that match molecular beams, one of them RPBE), the mean absolute error was 0.41 eV (46% of the mean size) in rev-vdW-DF2, 0.50 (55%) in r²SCAN+rVV10, 0.35 (39%) in optB88-vdW and 0.16 (18%) in RPBE. On average rev-vdW-DF2 put the 7 from the gas 0.56 eV (77%) too low, the 5 splittings on the surface 0.29 eV (31%) too low and the 3 recombinations 0.28 eV (22%) too high. In rev-vdW-DF2, 29 differences between them of over 0.2 eV (0.87 on average) were 58% off, and 86% had the right sign. So rev-vdW-DF2 missed our pass mark (0.2 eV and 25%, with differences under 50% off and 85% right in sign). RPBE met it. Trends between faces are barely tested. No measured case had a halogen, a precursor or a large ligand, or was on Mo or a silicide.", "Against 9 binding energies of H, O and small molecules on Ru, Rh and Ir, derived from measurements, the mean absolute error was 0.33 eV (29% of the mean size) in rev-vdW-DF2, 0.49 (43%) in r²SCAN+rVV10, 0.33 (29%) in optB88-vdW and 0.29 (25%) in RPBE. In rev-vdW-DF2, all of them were too strong. RPBE's error is mostly that of NH₃ and two alkanes, which it binds too weakly or not at all. In rev-vdW-DF2, 7 differences between them of over 0.2 eV (0.61 on average) were 25% off, and 100% had the right sign. So rev-vdW-DF2 missed our pass mark (0.2 eV and 25%, with differences under 50% off and 85% right in sign). Trends between faces are barely tested. No measured case had a halogen, a precursor or a large ligand, or was on Mo or a compound."], "this_network": {"fragments": 48, "steps": {"with a saddle": 59, "with no saddle on their lowest proposed path": 2, "with an estimated top": 3, "dropped, since a fragment of theirs falls apart by itself": 1}, "layers": 13}, "how_steps_are_given": "Each functional's list is the reaction energy and the barrier (electronic, in eV), and log10 of the rate constant per second at 200, 300 and 400 °C. All are for the bare face, and count from reactants that lie apart, so crowding changes them. A rate is the constant times each reactant's coverage, and a landing's is for one site at its dose's pressure. The bonds and the prefactor are rev-vdW-DF2's, and the prefactor goes with the electronic barrier at 300 °C. The lists of fastest steps rank only scissions, chosen transfers and desorption, and not additions or most other reverse steps, which may be faster.", "cycle": {"simulation": "rev-vdW-DF2's at 400 °C", "outcome": "the cycles deposit an excess of the co-reactant's metal, with solid C favoured; the co-reactant by itself, from the clean face, goes on depositing its own metal", "route": "A closed route for one unit of film, which doesn't run at any useful rate. It's pieced together from the commonest steps in any of that simulation's cycles, with a preference for taking up a co-reactant and for ordinary by-products.", "net": {"reaction": "RhH(PF3)4(g) + Al(CH3)3(g) → RhAl(s) + 4 PF3(g) + 3/4 C2H4(g) + 1/2 H2(g) + 3/2 CH4(g)", "electronic energy, and free energy at 200, 300 and 400 °C with each gas at 1 bar, in eV": {"rev-vdW-DF2": [-0.49, -3.73, -4.35, -4.95], "r²SCAN+rVV10": [-2.98, -3.6, -4.21], "optB88-vdW": [-0.4, -3.63, -4.25, -4.85], "RPBE": [-0.87, -4.11, -4.72, -5.33]}, "by_other_methods": {"about": "Enthalpy at 298 K, partly from measurement. The gases and the solid's free atoms are in each method, in Gaussians, with rev-vdW-DF2's vibrations. The atoms condense by their elements' measured enthalpies of sublimation (CRC Handbook, 2000), and a compound forms from its elements in rev-vdW-DF2. It has no spin–orbit coupling, whose lowering of a heavy atom would put deposition further downhill. No rate or simulation uses it. Against the tabulated enthalpies of 12 reductions of gaseous halides and oxides by H₂, the mean absolute error was 0.46 eV (20% of the mean size) in ωB97M-V, 0.55 (23%) in ωB97M(2) and 0.35 (15%) in CCSD(T). So ωB97M-V missed our pass mark (0.5 eV and 15%). On the 26 reactions by which the slabs' methods were checked, the mean absolute error was 0.72 eV (21% of the mean size) in ωB97M-V, 0.85 (25%) in ωB97M(2) and 0.32 (9.4%) in CCSD(T). On the 3 that burn ligands, the mean absolute error was 1.68 eV (2.7% of the mean size) in ωB97M-V, 1.68 (2.7%) in ωB97M(2) and 0.32 (2.1%) in CCSD(T) (on the 1 that gave a value). No scored case had Rh or Ir.", "enthalpy_at_25_°C_eV": {"CCSD(T)": -0.42, "ωB97M-V": -0.67, "ωB97M(2)": -0.1}}}, "doses": [{"dose": "RhH(PF3)4", "sum": "RhH(PF3)4(g) + Al* → RhAl(s) + 4 PF3(g) + 1/2 H2(g)", "steps": [{"step": "RhH(PF3)4(g) → RhH(PF3)4*", "rev-vdW-DF2": [-0.58, 0.0, 3.6, 3.5, 3.0], "r²SCAN+rVV10": [-0.72, 0.0, 3.6, 3.5, 3.5], "optB88-vdW": [-0.78, 0.0, 3.6, 3.5, 3.5], "RPBE": [0.34, 0.34, -5.3, -4.5, -3.8]}, {"step": "RhH(PF3)4* → Rh(PF3)4* + H*", "note": "In DFT further bonds parted beyond its top.", "rev-vdW-DF2": [-1.43, 0.23, 10.8, 11.1, 11.3], "r²SCAN+rVV10": [-1.75, 0.07, 12.5, 12.5, 12.5], "optB88-vdW": [-1.25, 0.27, 10.4, 10.8, 11.1], "RPBE": [-0.11, 0.84, 4.3, 5.7, 6.8], "bonds_at_the_saddle": "Rh–H 2.16 Å", "log10_prefactor": 13.1}, {"step": "Rh(PF3)4* → Rh(PF3)3* + PF3*", "rev-vdW-DF2": [-1.86, 0.06, 11.0, 11.2, 11.3], "r²SCAN+rVV10": [-2.03, 0.0, 11.8, 11.8, 11.8], "optB88-vdW": [-1.87, 0.01, 11.6, 11.7, 11.7], "RPBE": [-2.27, 0.0, 12.7, 12.5, 12.4], "bonds_at_the_saddle": "Rh–P 3.00 Å", "log10_prefactor": 11.7}, {"step": "Rh(PF3)3* → Rh(PF3)2* + PF3*", "rev-vdW-DF2": [-0.77, 0.57, 6.3, 7.4, 8.1], "r²SCAN+rVV10": [-0.8, 0.67, 5.3, 6.5, 7.4], "optB88-vdW": [-0.73, 0.57, 6.3, 7.3, 8.1], "RPBE": [-0.85, 0.62, 5.8, 7.0, 7.8], "bonds_at_the_saddle": "Rh–P 2.35 Å", "log10_prefactor": 12.4}, {"step": "Rh(PF3)2* → Rh(PF3)* + PF3*", "rev-vdW-DF2": [0.05, 0.62, 6.0, 7.1, 7.9], "r²SCAN+rVV10": [-0.02, 0.59, 6.3, 7.3, 8.1], "optB88-vdW": [0.08, 0.68, 5.3, 6.6, 7.4], "RPBE": [-0.01, 0.83, 3.8, 5.3, 6.3], "bonds_at_the_saddle": "Rh–P 2.85 Å", "log10_prefactor": 12.5}, {"step": "Rh(PF3)* → Rh* + PF3*", "rev-vdW-DF2": [0.05, 1.03, 1.5, 3.4, 4.7], "r²SCAN+rVV10": [-0.01, 0.97, 2.1, 3.9, 5.1], "optB88-vdW": [0.07, 1.04, 1.3, 3.2, 4.6], "RPBE": [0.07, 1.08, 0.8, 2.9, 4.3], "bonds_at_the_saddle": "Rh–P 3.48 Å", "log10_prefactor": 12.4}, {"step": "PF3* → PF3(g)", "times": "4", "rev-vdW-DF2": [1.74, 1.74, -1.0, 2.0, 4.1], "r²SCAN+rVV10": [2.14, 2.14, -5.3, -1.6, 1.1], "optB88-vdW": [1.7, 1.7, -0.6, 2.3, 4.4], "RPBE": [1.19, 1.19, 4.8, 6.8, 8.2], "log10_prefactor": 17.3}, {"step": "2 H* → H2*", "times": "1/2", "rev-vdW-DF2": [0.47, 0.48, 7.8, 8.9, 9.7], "r²SCAN+rVV10": [0.49, 0.49, 7.6, 8.8, 9.6], "optB88-vdW": [0.45, 0.48, 8.0, 9.1, 9.9], "RPBE": [0.43, 0.45, 8.3, 9.3, 10.0], "bonds_at_the_saddle": "H–H 1.18 Å", "log10_prefactor": 13.2}, {"step": "H2* → H2(g)", "times": "1/2", "rev-vdW-DF2": [0.52, 0.52, 9.4, 10.3, 10.9], "r²SCAN+rVV10": [0.71, 0.71, 7.3, 8.5, 9.4], "optB88-vdW": [0.41, 0.41, 10.5, 11.2, 11.6], "RPBE": [0.3, 0.3, 11.7, 12.1, 12.5], "log10_prefactor": 14.8}, {"step": "Rh* → Rh(s)", "reaction_energy_eV": {"rev-vdW-DF2": -1.04, "r²SCAN+rVV10": -1.07, "optB88-vdW": -0.93, "RPBE": -0.76}}, {"step": "Rh(s) + Al* → RhAl(s)", "reaction_energy_eV": {"rev-vdW-DF2": -1.54, "r²SCAN+rVV10": -1.76, "optB88-vdW": -1.51, "RPBE": -1.76}}]}, {"dose": "Al(CH3)3", "sum": "Al(CH3)3(g) → Al* + 3/4 C2H4(g) + 3/2 CH4(g)", "steps": [{"step": "Al(CH3)3(g) → Al(CH3)3*", "rev-vdW-DF2": [-1.47, 0.0, 5.0, 4.9, 4.9], "r²SCAN+rVV10": [-1.67, 0.0, 5.0, 4.9, 4.9], "optB88-vdW": [-1.43, 0.0, 5.0, 4.9, 4.9], "RPBE": [-0.42, 0.0, 3.9, 3.4, 3.0]}, {"step": "Al(CH3)3* → Al(CH3)2* + CH3*", "rev-vdW-DF2": [-0.13, 0.0, 13.0, 13.1, 13.1], "r²SCAN+rVV10": [-0.29, 0.0, 13.0, 13.1, 13.1], "optB88-vdW": [-0.01, 0.03, 12.8, 12.8, 12.8], "RPBE": [-0.05, 0.02, 12.9, 12.9, 12.9], "bonds_at_the_saddle": "Al–C 3.10 Å", "log10_prefactor": 13.1}, {"step": "Al(CH3)2* → Al(CH3)* + CH3*", "rev-vdW-DF2": [-0.3, 10.3, 10.7, 11.0], "r²SCAN+rVV10": [-0.35, 0.29, 9.8, 10.3, 10.7], "optB88-vdW": [0.2, 10.8, 11.2, 11.4], "RPBE": [-0.24, 10.3, 10.7, 11.0], "bonds_at_the_saddle": "Al–C 2.70 Å", "log10_prefactor": 12.9}, {"step": "Al(CH3)* → Al* + CH3*", "rev-vdW-DF2": [0.88, 1.46, -3.0, -0.4, 1.5], "r²SCAN+rVV10": [0.9, 1.58, -4.3, -1.4, 0.6], "optB88-vdW": [0.97, 1.47, -3.1, -0.4, 1.4], "RPBE": [1.29, 1.79, -6.5, -3.2, -0.9], "bonds_at_the_saddle": "Al–C 2.71 Å", "log10_prefactor": 12.5}, {"step": "CH3* → CH2* + H*", "times": "3/2", "rev-vdW-DF2": [0.26, 0.64, 7.1, 8.1, 8.9], "r²SCAN+rVV10": [0.29, 0.7, 6.5, 7.6, 8.4], "optB88-vdW": [0.32, 0.71, 6.4, 7.5, 8.4], "RPBE": [0.34, 0.7, 6.5, 7.7, 8.5], "bonds_at_the_saddle": "C–H 1.73 Å", "log10_prefactor": 13.8}, {"step": "CH2* → CH* + H*", "times": "3/4", "rev-vdW-DF2": [-0.01, 0.64, 7.3, 8.3, 9.0], "r²SCAN+rVV10": [-0.1, 0.7, 6.7, 7.8, 8.6], "optB88-vdW": [-0.03, 0.65, 7.2, 8.2, 9.0], "RPBE": [0.1, 0.74, 6.2, 7.5, 8.3], "bonds_at_the_saddle": "C–H 1.68 Å", "log10_prefactor": 13.9}, {"step": "CH3* + H* → CH4*", "times": "3/2", "rev-vdW-DF2": [-0.16, 0.65, 6.6, 7.9, 8.8], "r²SCAN+rVV10": [0.01, 0.78, 5.1, 6.7, 7.8], "optB88-vdW": [-0.31, 0.62, 6.9, 8.2, 9.1], "RPBE": [-0.58, 0.51, 8.0, 9.1, 9.8], "bonds_at_the_saddle": "C–H 1.60 Å", "log10_prefactor": 13.6}, {"step": "CH2* + CH* → CH2CH*", "times": "3/4", "rev-vdW-DF2": [-1.03, 0.56, 6.8, 7.9, 8.7], "r²SCAN+rVV10": [-1.01, 0.68, 5.6, 6.9, 7.8], "optB88-vdW": [-0.99, 0.58, 6.6, 7.8, 8.5], "RPBE": [-1.16, 0.52, 7.3, 8.2, 9.0], "bonds_at_the_saddle": "C–C 2.51 Å", "log10_prefactor": 12.8}, {"step": "CH2CH* + H* → C2H4*", "times": "3/4", "rev-vdW-DF2": [-0.27, 0.45, 8.0, 8.9, 9.6], "r²SCAN+rVV10": [0.49, 7.6, 8.6, 9.3], "optB88-vdW": [-0.37, 0.46, 7.9, 8.8, 9.5], "RPBE": [-0.41, 0.45, 8.1, 9.0, 9.6], "bonds_at_the_saddle": "C–H 1.71 Å", "log10_prefactor": 12.9}, {"step": "C2H4* → C2H4(g)", "times": "3/4", "rev-vdW-DF2": [1.1, 1.1, 5.1, 6.9, 8.2], "r²SCAN+rVV10": [1.27, 1.27, 3.3, 5.5, 7.0], "optB88-vdW": [1.03, 1.03, 5.8, 7.6, 8.8], "RPBE": [0.45, 0.45, 12.0, 12.7, 13.1], "log10_prefactor": 16.6}, {"step": "CH4* → CH4(g)", "times": "3/2", "rev-vdW-DF2": [0.12, 0.12, 11.4, 11.4, 11.4], "r²SCAN+rVV10": [0.15, 0.15, 11.1, 11.2, 11.2], "optB88-vdW": [0.16, 0.16, 11.0, 11.1, 11.1], "RPBE": [-0.07, 0.0, 13.0, 13.1, 12.8], "log10_prefactor": 12.5}]}]}, "competing_reactions": {"fastest_steps_of_each_reactant_and_ligand": {"RhH(PF3)4*": [{"step": "RhH(PF3)4* → RhH(PF3)4(g)", "rev-vdW-DF2": [0.58, 0.58, 12.1, 13.0, 13.1], "r²SCAN+rVV10": [0.72, 0.72, 10.6, 11.8, 12.5], "optB88-vdW": [0.78, 0.78, 10.0, 11.2, 12.1], "RPBE": [-0.34, 0.0, 13.0, 13.1, 13.1], "log10_prefactor": 18.1}, {"step": "RhH(PF3)4* → Rh(PF3)4* + H*", "values": "as above"}, {"step": "RhH(PF3)4* + H* → Rh(PF3)4* + H2*", "rev-vdW-DF2": [-0.96, 0.71, 6.5, 7.7, 8.7], "r²SCAN+rVV10": [-1.26, 0.83, 5.2, 6.7, 7.7], "optB88-vdW": [-0.8, 0.67, 6.9, 8.1, 8.9], "RPBE": [0.31, 0.86, 4.8, 6.4, 7.5], "bonds_at_the_saddle": "Rh–H 2.33 Å, H–H 0.96 Å", "log10_prefactor": 14.0}], "Al(CH3)3*": [{"step": "Al(CH3)3* → Al(CH3)2* + CH3*", "values": "as above"}, {"step": "Al(CH3)3* → Al(CH3)3(g)", "rev-vdW-DF2": [1.47, 1.47, 2.9, 5.4, 7.2], "r²SCAN+rVV10": [1.67, 1.67, 0.7, 3.7, 5.7], "optB88-vdW": [1.43, 1.43, 3.3, 5.8, 7.5], "RPBE": [0.42, 0.42, 13.0, 13.1, 13.1], "log10_prefactor": 18.3}], "PF3*": [{"step": "PF3* → PF2* + F*", "rev-vdW-DF2": [-0.2, 0.94, 3.8, 5.5, 6.7], "r²SCAN+rVV10": [-0.13, 1.13, 1.7, 3.8, 5.2], "optB88-vdW": [-0.23, 0.86, 4.6, 6.1, 7.2], "RPBE": [-0.15, 1.02, 2.8, 4.7, 6.0], "bonds_at_the_saddle": "P–F 2.62 Å", "log10_prefactor": 13.7}, {"step": "PF3* → PF3(g)", "values": "as above"}], "CH3*": [{"step": "CH3* → CH2* + H*", "values": "as above"}, {"step": "CH3* → CH3(g)", "rev-vdW-DF2": [1.93, 1.93, -3.2, 0.2, 2.5], "r²SCAN+rVV10": [1.9, 1.9, -2.9, 0.4, 2.7], "optB88-vdW": [1.83, 1.83, -2.2, 1.0, 3.3], "RPBE": [1.36, 1.36, 2.9, 5.2, 6.8], "log10_prefactor": 17.1}]}, "the_precursor_alone": {"about": "One dose and purge of the precursor on the clean face at 400 °C, in rev-vdW-DF2's simulation.", "gases_given_off_less_taken_up_per_nm2": {"RhH(PF3)4(g)": -0.84, "AlF3(g)": 0.56, "H2(g)": 0.35, "HF(g)": 0.14, "PF3(g)": 0.1}, "left_on_each_nm2": {"P*": 3.2, "AlF3*": 2.2, "F*": 0.56, "Rh*": 0.51, "AlF2*": 0.36}, "one_of_its_routes": "4 RhAl(s) + RhH(PF3)4(g) → 5 Rh(s) + 4 AlF3* + 1/2 H2(g) + 4 P*", "steps": [{"step": "RhH(PF3)4(g) → RhH(PF3)4*", "values": "as above"}, {"step": "RhH(PF3)4* → Rh(PF3)4* + H*", "values": "as above"}, {"step": "Rh(PF3)4* → Rh(PF3)3* + PF3*", "values": "as above"}, {"step": "Rh(PF3)3* → Rh(PF3)2* + PF3*", "values": "as above"}, {"step": "Rh(PF3)2* → Rh(PF3)* + PF3*", "values": "as above"}, {"step": "Rh(PF3)* → Rh* + PF3*", "values": "as above"}, {"step": "PF3* → PF2* + F*", "times": "4", "values": "as above"}, {"step": "PF2* → PF* + F*", "times": "4", "rev-vdW-DF2": [0.05, 0.33, 9.8, 10.4, 10.8], "r²SCAN+rVV10": [0.24, 0.4, 9.0, 9.7, 10.3], "optB88-vdW": [-0.12, 0.26, 10.6, 11.0, 11.3], "RPBE": [0.16, 0.41, 8.9, 9.7, 10.2], "bonds_at_the_saddle": "F–P 2.68 Å", "log10_prefactor": 13.3}, {"step": "PF* → F* + P*", "times": "4", "note": "Its top isn't a converged saddle, but is held where a learned potential's was.", "rev-vdW-DF2": [-0.07, 10.2, 10.6, 10.9], "r²SCAN+rVV10": [-0.2, 0.21, 10.2, 10.6, 10.9], "optB88-vdW": [-0.15, 0.26, 9.8, 10.3, 10.6], "RPBE": [-0.15, 0.15, 10.9, 11.2, 11.4], "log10_prefactor": 12.5}, {"step": "2 H* → H2*", "times": "1/2", "values": "as above"}, {"step": "H2* → H2(g)", "times": "1/2", "values": "as above"}, {"step": "Rh* → Rh(s)", "values": "as above"}, {"step": "RhAl(s) → Rh(s) + Al*", "times": "4", "reaction_energy_eV": {"rev-vdW-DF2": 1.54, "r²SCAN+rVV10": 1.76, "optB88-vdW": 1.51, "RPBE": 1.76}}, {"step": "Al* + F* → AlF*", "times": "4", "rev-vdW-DF2": [-1.41, 0.15, 10.7, 11.0, 11.2], "r²SCAN+rVV10": [-1.53, 0.31, 9.0, 9.6, 10.0], "optB88-vdW": [-1.36, 0.13, 10.9, 11.1, 11.3], "RPBE": [-1.56, 0.17, 10.5, 10.8, 11.0], "bonds_at_the_saddle": "Al–F 2.39 Å", "log10_prefactor": 12.3}, {"step": "AlF* + F* → AlF2*", "times": "4", "rev-vdW-DF2": [-0.68, 0.17, 10.5, 10.8, 11.0], "r²SCAN+rVV10": [-0.71, 0.27, 9.4, 9.9, 10.3], "optB88-vdW": [-0.68, 0.15, 10.7, 10.9, 11.1], "RPBE": [-0.6, 0.19, 10.2, 10.6, 10.8], "bonds_at_the_saddle": "Al–F 2.54 Å", "log10_prefactor": 12.3}, {"step": "AlF2* + F* → AlF3*", "times": "4", "rev-vdW-DF2": [-0.57, 0.09, 11.2, 11.4, 11.5], "r²SCAN+rVV10": [-0.64, 0.08, 11.2, 11.4, 11.5], "optB88-vdW": [-0.59, 0.08, 11.3, 11.4, 11.5], "RPBE": [-0.5, 0.12, 10.8, 11.1, 11.2], "bonds_at_the_saddle": "Al–F 3.06 Å", "log10_prefactor": 12.1}]}, "by_thermodynamics": {"about": "Each reactant's most favourable overall reaction by itself or with the film, whatever its rate, among the calculated solids and this network's gases, by rev-vdW-DF2's free energy at 300 °C.", "RhH(PF3)4": {"reaction": "4 RhAl(s) + RhH(PF3)4(g) → 4 AlF3(s) + 2 Rh2P(s) + RhP2(s) + 1/2 H2(g)", "electronic energy, and free energy at 200, 300 and 400 °C with each gas at 1 bar, in eV": {"rev-vdW-DF2": [-17.43, -15.93, -15.61, -15.31], "r²SCAN+rVV10": [-18.99, -17.49, -17.17, -16.87], "optB88-vdW": [-18.78, -17.27, -16.96, -16.65], "RPBE": [-13.22, -11.72, -11.4, -11.1]}, "agreement": "The functionals agree on the sign at 300 °C, where they differ by up to 5.77 eV, or 38% of its mean size."}, "Al(CH3)3": {"reaction": "Al(CH3)3(g) → 1/4 Al4C3(s) + 9/4 CH4(g)", "electronic energy, and free energy at 200, 300 and 400 °C with each gas at 1 bar, in eV": {"rev-vdW-DF2": [-1.58, -1.92, -1.98, -2.05], "r²SCAN+rVV10": [-1.71, -2.04, -2.11, -2.17], "optB88-vdW": [-1.54, -1.87, -1.94, -2.01], "RPBE": [-1.28, -1.62, -1.69, -1.75]}, "agreement": "The functionals agree on the sign at 300 °C, where they differ by up to 0.42 eV, or 22% of its mean size."}}, "decomposition_in_the_gas": {"method": "Single points in Gaussian bases in our DFT code, on PBE0-D3(BJ) structures, for the single steps that a search with the learned potential OrbMol-v2 found likeliest. Saddles have transition-state theory's rates, and bonds that break without one a ceiling, from rejoining at every collision. The rates are for 10 Pa of the vapour in 100 Pa of N2, and are forward ones alone, so less is lost where the products rejoin. Surfaces, chains and routes of several steps aren't counted, and can be far faster. Against 5 measured rates of silanes' and aluminium alkyls' eliminations at high pressure, the rates were off by a mean factor of 18.1 in ωB97M-V, 19.8 in PBE0-D3(BJ) and 86.0 in r²SCAN-D4. As free-energy barriers, in ωB97M-V, 8 differences between them of over 0.2 eV (0.68 on average) were 29% off, and 100% had the right sign. So ωB97M-V missed our pass mark (tenfold, with differences under 50% off and 85% right in sign). No transition metal's rate was checked, nor the slowing at low pressure. These rates aren't in the simulation.", "RhH(PF3)4": {"fastest_at_400_°C": "RhH(PF3)4 → RhH(PF3)3 + PF3", "log10 of a ceiling on the calculated channels' forward rate per second at 200, 300 and 400 °C": {"ωB97M-V": [5.9, 6.6, 6.8], "PBE0-D3(BJ)": [5.0, 6.5, 6.7], "r²SCAN-D4": [4.2, 6.3, 6.7], "ωB97M(2)": [4.5, 6.4, 6.7], "CCSD(T)": [5.4, 6.5, 6.7]}}, "Al(CH3)3": {"fastest_at_400_°C": "Al(CH3)3 → Al(CH3)2 + CH3", "log10 of a ceiling on the calculated channels' forward rate per second at 200, 300 and 400 °C": {"ωB97M-V": [-21.6, -14.8, -9.9], "PBE0-D3(BJ)": [-18.9, -12.6, -8.1], "r²SCAN-D4": [-17.6, -11.4, -7.1], "ωB97M(2)": [-21.1, -14.3, -9.6], "CCSD(T)": [-20.3, -13.7, -9.0]}}}}, "simulated_growth": {"about": "Simulated every 25 °C. Growth is the metal's atoms a nm² in the last cycle, and counts from 0.15. It's unlimited, as in chemical vapour deposition, if it's over 30 or if a dose of the precursor by itself still deposits over a quarter as much after 200 to 1,900 s of it, on the shared steps, which lack any traps or routes that this cycle's add. That deposit may then still be changing, by tenfold or more. What one reactant deposits otherwise is named at about that share, and etching is a net loss of the metal. Such rates assume an endless supply of gas. Self-limited growth needn't be saturated, since the cycle may clear the residues that stop a reactant by itself. A window is where growth is self-limited, the metal's share of the deposit is within 9 at.% of the film's, the precursor doesn't go on depositing with its residues, and no foreign solid is named. One is named only if it's favoured at the end of every dose (in unlimited growth, of the precursor's), among the elements and the incomplete set of compounds, nearly all binary, that were calculated. The face also has to hold over one atom a nm² of each of its foreign elements, even if only in whole ligands, so a solid may be favoured within a window too. Of several, the one that gains most for each of its atoms is named, though another may be more stable. All four functionals put every checked deposition from a halide, a carbonyl or RuO4 too far uphill, by about half of its enthalpy's mean size, so a lack of growth, or etching, may be false even where they agree.", "doubt": "Any metal from the precursor by itself grows at this compound face's rates, though it would soon cover the face, so such growth may be false. AlF3 leaves as fast as its vapour pressure in the model allows at 375 °C in rev-vdW-DF2; 425 °C in optB88-vdW. That rate is an upper bound, and the pressure can be several powers of ten off, so any etching, onset or end of growth there is unsure.", "rev-vdW-DF2": {"outcomes": {"50 to 250 °C": "no growth of RhAl, with solid C favoured", "275 to 300 °C": "no growth of RhAl, with solid C favoured; the co-reactant by itself, from the clean face, goes on depositing its own metal", "325 to 450 °C": "the cycles deposit an excess of the co-reactant's metal, with solid C favoured; the co-reactant by itself, from the clean face, goes on depositing its own metal", "475 °C": "no growth of RhAl, with solid C favoured; the co-reactant by itself, from the clean face, goes on depositing its own metal", "500 to 525 °C": "no growth of RhAl, with solid C favoured", "550 to 575 °C": "no growth of RhAl, with solid C favoured; the co-reactant by itself, from the clean face, goes on depositing its own metal", "600 to 650 °C": "the cycles deposit an excess of the co-reactant's metal, with solid C favoured; the co-reactant by itself, from the clean face, goes on depositing its own metal"}, "°C": [100, 150, 200, 250, 300, 350, 400], "Rh in a cycle": [0, 0, 0, 0, 0.0084, 0.012, 0.0099], "Al in a cycle": [0, 0, 0.0083, 0.097, 0.52, 2.6, 10], "Rh from the precursor alone": [0, 0, 0.013, 0.029, 0.03, 0.028, 0.028], "atoms from Al(CH3)3 alone, in one dose after a long exposure of the clean face": [0, 0, 0, 0.086, 0.56, 3.0, 13], "at_300_°C_where_the_cycles_give_no_growth": {"left_on_each_nm2": {"Al*": 16, "Al(CH3)*": 6.0, "C2*": 3.3, "P*": 1.8}, "most_limiting_step": "RhH(PF3)4* → Rh(PF3)4* + H*, in the dose and purge of RhH(PF3)4. Its barrier on the bare face is 0.23 eV. Made ten times faster both ways, it raises the growth a few cycles later from 0.0084 to 0.08, the most of 22 tried that pile up no residue. Over the last 20 of 200 more cycles the mean growth is 0.08 with that haste, and 0.0084 without."}}, "r²SCAN+rVV10": {"outcomes": {"50 °C": "no growth of RhAl, with solid Rh2P favoured", "75 to 275 °C": "no growth of RhAl, with solid C favoured", "300 to 325 °C": "no growth of RhAl, with solid C favoured; the co-reactant by itself, from the clean face, goes on depositing its own metal", "350 to 450 °C": "the cycles deposit an excess of the co-reactant's metal, with solid C favoured; the co-reactant by itself, from the clean face, goes on depositing its own metal", "475 to 525 °C": "the cycles deposit an excess of the co-reactant's metal, with solid C favoured; the co-reactant by itself, from the clean face, goes on depositing its own metal; the precursor by itself deposits more if its residues can form Rh2P", "550 to 625 °C": "no growth of RhAl, with solid C favoured; the co-reactant by itself, from the clean face, goes on depositing its own metal; the precursor by itself deposits more if its residues can form Rh2P", "650 °C": "the cycles deposit an excess of the co-reactant's metal, with solid C favoured; the co-reactant by itself, from the clean face, goes on depositing its own metal; the precursor by itself deposits more if its residues can form Rh2P"}, "°C": [100, 150, 200, 250, 300, 350, 400], "Rh in a cycle": [0.1, 0.13, 0, 0, 0, 0.009, 0.0097], "Al in a cycle": [0, 0, 0.0089, 0.094, 0.21, 1.3, 5.4], "Rh from the precursor alone": [0.1, 0.12, 0.18, 0.27, 0.36, 0.33, 0.33], "atoms from Al(CH3)3 alone, in one dose after a long exposure of the clean face": [0, 0, 0, 0.025, 0.18, 1.3, 5.9], "still_changing_in_the_last_cycle": "250 and 550 to 575 °C", "earlier_cycles_that_did_grow_where_the_last_doesn't,_if_ten_or_more": {"200 °C": 36}, "at_325_°C_where_the_cycles_give_no_growth": {"left_on_each_nm2": {"Al*": 16, "Al(CH3)*": 7.4, "C2*": 3.1, "P*": 2.6}, "most_limiting_step": "C2H2* → C2H2(g), in the dose and purge of Al(CH3)3. Its barrier on the bare face is 2.67 eV. Made ten times faster both ways, it raises the growth a few cycles later from 0.0069 to 0.26, the most of 23 tried that pile up no residue. Over the last 20 of 200 more cycles the mean growth is 0.26 with that haste, and 0.0069 without."}}, "optB88-vdW": {"outcomes": {"50 to 525 °C": "no growth of RhAl, with solid C favoured", "550 to 600 °C": "no growth of RhAl, with solid C favoured; the co-reactant by itself, from the clean face, goes on depositing its own metal", "625 to 650 °C": "the cycles deposit an excess of the co-reactant's metal, with solid C favoured; the co-reactant by itself, from the clean face, goes on depositing its own metal"}, "°C": [100, 150, 200, 250, 300, 350, 400], "Rh in a cycle": [0, 0, 0, 0, 0.0064, 0, 0], "Al in a cycle": [0, 0, 0, 0.11, 0.036, 0.1, 0.02], "Rh from the precursor alone": [0, 0, 0.0078, 0.019, 0.035, 0.054, 0.03], "still_changing_in_the_last_cycle": "250 to 325, 375 to 400 and 500 °C", "at_400_°C_where_the_cycles_give_no_growth": {"left_on_each_nm2": {"Al*": 15, "Al(CH3)*": 6.0, "P*": 5.5, "C2*": 3.0}, "most_limiting_step": "None was confirmed. Making RhH(PF3)4* → RhH(PF3)3* + PF3* ten times faster both ways raises the growth a few cycles later from 7.9e-05 to 0.00079, the most of 22 tried that pile up no residue, but that gain fades. Over the last 20 of 200 more cycles the mean growth is 3.4e-08 with that haste, and 3.4e-09 without. No other step was followed so long."}}, "RPBE": {"outcomes": {"50 to 550 °C": "no growth of RhAl, with solid C favoured", "575 to 625 °C": "no growth of RhAl, with solid C favoured; the co-reactant by itself, from the clean face, goes on depositing its own metal", "650 °C": "the cycles deposit an excess of the co-reactant's metal, with solid C favoured; the co-reactant by itself, from the clean face, goes on depositing its own metal"}, "°C": [100, 150, 200, 250, 300, 350, 400], "Rh in a cycle": [0, 0, 0, 0, 0, 0, 0], "Al in a cycle": [0, 0, 0, 0, 0.016, 0.018, 0.014], "Rh from the precursor alone": [0, 0, 0, 0, 0, 0, 0], "still_changing_in_the_last_cycle": "275, 350 and 650 °C", "at_400_°C_where_the_cycles_give_no_growth": {"left_on_each_nm2": {"Al*": 14, "Al(CH3)*": 4.6, "C2*": 4.0}}}, "rev-vdW-DF2, if every adsorbate crowds every other": {"50 °C": "no growth of RhAl", "75 to 400 °C": "no growth of RhAl, with solid C favoured", "425 to 475 °C": "no growth of RhAl, with solid AlP favoured", "500 to 525 °C": "no growth of RhAl, with solid AlP favoured; the co-reactant by itself, from the clean face, goes on depositing its own metal", "550 °C": "no growth of RhAl, with solid C favoured; the co-reactant by itself, from the clean face, goes on depositing its own metal", "575 to 650 °C": "no growth of RhAl, with solid C favoured"}}, "one_simulated_cycle": {"about": "Cycle 100 of rev-vdW-DF2's simulation at 400 °C, on each nm². Only the largest amounts are given.", "doses": [{"dose": "RhH(PF3)4", "gases_given_off_less_taken_up": {"PF3(g)": 0.04, "H2(g)": 0.015, "RhH(PF3)4(g)": -0.0099}, "left_after_its_purge": {"Al*": 16, "Al(CH3)*": 5.9, "P*": 3.2, "C2*": 2.7}, "change_in_solids": {"Al(s)": -0.032}}, {"dose": "Al(CH3)3", "gases_given_off_less_taken_up": {"H2(g)": 30, "C2H2(g)": 15, "Al(CH3)3(g)": -10, "CH3(g)": 0.031, "CH4(g)": 0.021}, "left_after_its_purge": {"Al*": 16, "Al(CH3)*": 5.9, "P*": 3.2, "C2*": 2.7}, "change_in_solids": {"Al(s)": 10}}]}, "simulated_window_up_to_400_°C": {"rev-vdW-DF2": "none", "r²SCAN+rVV10": "none", "optB88-vdW": "none", "RPBE": "none", "agreement": "No functional has one.", "rev-vdW-DF2, if every adsorbate crowds every other": "none"}}